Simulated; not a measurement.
{"formula": "CsCu2IBrCl", "space_group": "P2_1/m", "property": "relaxed structure and formation energy", "method": {"name": "r²SCAN+rVV10", "program": "dft"}, "notes": ["A learned potential took the relaxation's first steps, and DFT finished it. No distortion of lower symmetry was looked for, except any that an order of spins or orbitals brings, so the crystal may be unstable against one.", "The values with spin–orbit coupling rest on a further run, with no atom moved. All the others leave it out.", "The hull is built from a list of measured and predicted phases of these elements, in the same method. Most of those were relaxed by a learned potential and then loosely by DFT, which in a few left the potential's cell as it was.", "In our tests the cohesive energies of 22 transition metals missed by 0.4 eV per atom on average, and a compound carries its elements' errors in proportion.", "Our list of phases has no other structure of this formula, so none was compared.", "r²SCAN binds monovalent Cu in halides too weakly against divalent Cu and the metal, by 0.3 to 0.5 eV for each Cu atom in our tests against measurement. So it makes the real CuCl, CuBr and CuI unstable, and halides with less Cu too stable.", "r²SCAN+rVV10 puts Cu's and Ag's filled d levels too high, so such a compound's gap is typically 1 to 2 eV too narrow, and can close."], "structure": {"cell": {"a": 7.779, "b": 5.833, "c": 8.09, "beta": 110.15}, "sites": [["Cs", "2e", 0.173, 0.25, 0.3435], ["Cu", "4f", 0.3831, 0.5255, 0.8466], ["I", "2e", 0.6668, 0.25, 0.8903], ["Br", "2e", 0.121, 0.25, 0.7688], ["Cl", "2e", 0.6457, 0.25, 0.3985]], "relaxed_in": "r²SCAN+rVV10", "before_relaxation": {"source": "a calculated one from the Open Quantum Materials Database", "space_group": "P2_1/m", "cell": {"a": 7.84, "b": 5.777, "c": 8.503, "beta": 109.37}, "sites": [["Cs", "2e", 0.1722, 0.25, 0.3549], ["Cu", "4f", 0.3887, 0.5117, 0.8498], ["I", "2e", 0.6792, 0.25, 0.9082], ["Br", "2e", 0.1134, 0.25, 0.756], ["Cl", "2e", 0.6349, 0.25, 0.3815]]}}, "values": {"formation_energy_eV_per_atom": -0.976, "energy_above_hull_meV_per_atom": 4, "cohesive_energy_eV_per_atom": 3.19, "band_gap_eV": 2.39, "gap_is_direct": true, "least_direct_gap_eV": 2.39, "density_g_per_cm3": 4.84, "volume_Å3_per_atom": 28.72, "magnetic_order": "none", "formation_energy_with_spin_orbit_eV_per_atom": -0.97, "band_gap_with_spin_orbit_eV": 2.36, "least_direct_gap_with_spin_orbit_eV": 2.36, "dimensions_of_bonding": 3, "is_polar": false, "nearest_neighbours_Å": {"Cu–Cl": 2.32, "Cu–Br": 2.5, "Cu–I": 2.64, "Cs–Cl": 3.55}, "neighbours": {"Cs": "4 Cl (1 at 3.55, 2 at 3.58 and 1 at 4.28 Å), 4 Br (1 at 3.60, 2 at 3.62 and 1 at 4.53 Å), 3 I (2 at 3.91 and 1 at 4.36 Å) and 6 Cu (2 at 4.15, 2 at 4.27 and 2 at 4.43 Å) [1 more I at 4.76 Å]", "Cu": "1 Cl at 2.32 Å, 1 Br at 2.50 Å, 2 Cu at 2.54 and 2.62 Å and 2 I at 2.64 and 2.65 Å [CuClBrI₂ tetrahedron, angles 101 to 123°]", "I": "4 Cu (2 at 2.64 and 2 at 2.65 Å) and 3 Cs (2 at 3.91 and 1 at 4.36 Å)", "Br": "2 Cu at 2.50 Å (80° apart) and 4 Cs (1 at 3.60, 2 at 3.62 and 1 at 4.53 Å)", "Cl": "2 Cu at 2.32 Å (69° apart) and 4 Cs (1 at 3.55, 2 at 3.58 and 1 at 4.28 Å)"}, "lowest_mixture_of_other_formulas": [{"formula": "CsCu2IBr2", "space_group": "P2_1/m", "share_of_atoms": 0.5, "formation_energy_eV_per_atom": -0.881, "structure_is_from": "OQMD"}, {"formula": "CsCu2ICl2", "space_group": "P2_1/m", "share_of_atoms": 0.5, "formation_energy_eV_per_atom": -1.08, "structure_is_from": "the Materials Project"}], "energy_above_that_mixture_meV_per_atom": 4}, "notes_on_the_results": {"notes": ["Through its 2 I, 1 Br and 1 Cl, Cu shares edges with 3 Cu, and corners with 2 Cu (Cu–I–Cu 94°). That count leaves out Cs.", "The formation energy is relative to bcc Cs, fcc Cu, solid I₂, solid Br₂ and Cl₂ molecules.", "No moments survive from a start with parallel spins.", "The band gap is direct, at Γ."], "on_the_method": {"known_error": "On compounds with a large volume per atom in our tests, it missed measured formation enthalpies by 0.06 eV per atom and volumes by 1.7% on average. Its competing phases and elements may have used any of our builds. Put on one zero, their energies agreed within 0.13 meV per atom in nine of ten, but about one magnetic run in fifty ended in another state."}}, "run_times": {"relaxation_and_ground_state": ["The learned potential PET-MAD, first guess at the structure, which DFT may not use (12 atoms): 7 s on 4 vCPUs (AMD EPYC).", "r²SCAN+rVV10 single point, 2 runs (12 atoms, 24 k-points): 16 s and 27 s (spin-polarised) on 4 vCPUs (Intel Xeon).", "r²SCAN+rVV10 single point (12 atoms, 120 k-points): 8 s on 16 vCPUs (Intel Xeon).", "r²SCAN+rVV10 relaxation (12 atoms, 24 k-points, 10 steps): 16 s on 16 vCPUs (Intel Xeon).", "r²SCAN+rVV10 single point with band energies (12 atoms, 36 k-points, bands at 75 k-points): 10 s on 16 vCPUs (Intel Xeon).", "r²SCAN+rVV10 single point with band energies (12 atoms, 36 k-points, bands at 11 k-points): 15 s on 4 vCPUs (Intel Xeon).", "r²SCAN+rVV10+SOC single point with band energies (12 atoms, 24 k-points, bands at 12 k-points): 25 s on 16 vCPUs (Intel Xeon).", "Together these used 20 vCPU-minutes."]}}